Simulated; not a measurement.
{"formula": "Sc4P3S", "space_group": "Cmmm", "property": "relaxed structure and formation energy", "method": {"name": "r²SCAN", "program": "dft", "known_error": "On compounds other than oxides and halides in our tests, it missed measured formation enthalpies by 0.06 eV per atom and volumes by 1.6% on average. Its competing phases and elements may have used any of our builds. Put on one zero, their energies agreed within 0.13 meV per atom in nine of ten, but about one magnetic run in fifty ended in another state."}, "notes": ["A learned potential took the relaxation's first steps, and DFT finished it. No distortion of lower symmetry was looked for, except any that an order of spins or orbitals brings, so the crystal may be unstable against one.", "The hull is built from a list of measured and predicted phases of these elements, in the same method. Most of those were relaxed by a learned potential and then loosely by DFT, which in a few left the potential's cell as it was.", "In our tests the cohesive energies of 22 transition metals missed by 0.4 eV per atom on average, and a compound carries its elements' errors in proportion.", "The states at the Fermi level are averaged over about 0.1 eV.", "A label such as Sc1 counts that element's sites, in the structure's order.", "The formation energy is relative to hcp Sc (ferromagnetic in r²SCAN, unlike the real metal; the moments lower that metal by about 40 meV per Sc atom), black P (measured enthalpies usually start from red P or else from white P, which lies higher) and orthorhombic S₈.", "Our list of phases has no other structure of this formula, so none was compared."], "values": {"formation_energy_eV_per_atom": -1.855, "energy_above_hull_meV_per_atom": 2, "cohesive_energy_eV_per_atom": 5.51, "band_gap_eV": 0.0, "states_at_fermi_level_per_eV_per_atom": 0.22, "unenhanced_sommerfeld_coefficient_mJ_per_K2_per_mol_of_atoms": 0.52, "density_g_per_cm3": 3.42, "volume_Å3_per_atom": 18.52, "magnetic_order": "none", "dimensions_of_bonding": 3, "is_polar": false, "nearest_neighbours_Å": {"Sc–P": 2.62, "Sc–S": 2.67}, "neighbours": {"Sc1": "4 P (2 at 2.62 and 2 at 2.64 Å), 2 S at 2.67 Å and 12 Sc at 3.66 to 3.82 Å [ScP₄S₂ octahedron]", "Sc2": "5 P (1 at 2.62 and 4 at 2.65 Å) and 1 S at 2.67 Å [ScP₅S octahedron]", "P1": "6 Sc at 2.62 Å", "P2": "6 Sc (2 at 2.64 and 4 at 2.65 Å)", "S": "6 Sc at 2.67 Å"}, "lowest_mixture_of_other_formulas": [{"formula": "Sc5P4S", "space_group": "I4/m", "share_of_atoms": 0.625, "formation_energy_eV_per_atom": -1.831, "structure_is_from": "Alexandria"}, {"formula": "Sc3P2S", "space_group": "Immm", "share_of_atoms": 0.375, "formation_energy_eV_per_atom": -1.899, "structure_is_from": "OQMD"}], "energy_above_that_mixture_meV_per_atom": 2}, "structure": {"cell": {"a": 7.488, "b": 10.579, "c": 3.741}, "sites": [["Sc", "4g", 0.2553, 0, 0], ["Sc", "4j", 0, 0.252, 0.5], ["P", "2c", 0.5, 0, 0.5], ["P", "4e", 0.25, 0.25, 0], ["S", "2d", 0, 0, 0.5]], "relaxed_in": "r²SCAN", "before_relaxation": {"source": "a calculated one from the Alexandria database", "space_group": "Cmmm", "cell": {"a": 7.49, "b": 10.567, "c": 3.742}, "sites": [["Sc", "4g", 0.2552, 0, 0], ["Sc", "4j", 0, 0.2518, 0.5], ["P", "2c", 0.5, 0, 0.5], ["P", "4e", 0.25, 0.25, 0], ["S", "2d", 0, 0, 0.5]]}}, "notes_on_the_results": {"notes": ["Through its 4 P and 2 S, Sc1 shares edges with 12 Sc, and corners with 6 Sc (Sc–P/S–Sc 180°). Through its 5 P and 1 S, Sc2 shares edges with 12 Sc, and corners with 6 Sc (Sc–P/S–Sc 180°).", "The relaxed crystal is itself among the listed phases, one from Alexandria.", "No lower state came from starting with parallel spins."]}, "run_times": {"relaxation_and_ground_state": ["The learned potential PET-MAD, first guess at the structure, which DFT may not use (8 atoms): 15 s on 4 vCPUs (AMD EPYC).", "r²SCAN single point, 5 runs (8 atoms): from 8 s (240 k-points, light settings) to 22 s (600 k-points) on 4 vCPUs (AMD EPYC), summing to 63 s.", "r²SCAN relaxation (8 atoms, 250 k-points, 4 steps): 6 s on 16 vCPUs (AMD EPYC).", "r²SCAN single point with band energies (8 atoms, 324 k-points, bands at 247 k-points): 10 s on 16 vCPUs (AMD EPYC).", "Together these used 9.5 vCPU-minutes."]}}